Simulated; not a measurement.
{"formula": "Li2PuCl6", "space_group": "P4_2/mnm", "property": "orbital make-up of the electronic states", "method": {"name": "r²SCAN+U (U = 1 eV on Pu), with Löwdin's projections of the states", "program": "dft", "known_error": "We haven't tested it with a U on an f shell, and without a U another choice of orbitals often changes a share by 10 to 60% of itself, and typically moves a centre by 0.1 eV, or by 0.3 for an early metal's d and 0.7 for a metal's p."}, "notes": ["The DFT code projects the states on free atoms' orbitals, made orthogonal by Löwdin's method, and our own script averages over energy, so counts and shares are approximate.", "A shell's centre is the mean energy of the middle 80% of its filled states, over all its element's atoms, and its marks are the means around their 10% and 90% points. Its count includes its share of the bonds, so a formally empty shell has one too.", "Energies are from the valence-band top, and states are counted down to −12 eV, or −17 for Pu 6d and Cl 3p. A shell may have gaps between its marks, so its centre is a mean and needn't be a level. Weight in a distant band can pull a mark far out, and the centre too.", "The U lowers the filled states of the shell that it acts on and raises the empty ones, so these figures depend on its size.", "In reality the 5f states of Pu are much changed by spin–orbit coupling and by correlation, which are left out, so their figures are only a rough guide.", "The shares of the highest filled and the lowest empty state are means over any states that are degenerate with them. Those within 0.3 eV can differ, since a flatter band nearby can outweigh that state.", "The rest of the states lies in shells that aren't named, such as most elements' outer s, or in no orbital, as between the atoms. Most metals' empty p shells aren't projected on, so their neighbours' counts and shares take in part of that weight.", "The d shell of Pu is wide enough to take in part of the neighbours' states, so its weight in the filled states can be too high.", "The remaining notes are on the crystal's structure and ground state.", "r²SCAN+U can choose the wrong magnetic order, or give one to a crystal that really has none."], "caution": "The crystal's structure or ground state is in some doubt; see the notes after the results.", "structure": {"cell": {"a": 6.143, "c": 11.543}, "sites": [["Li", "4e", 0, 0, 0.3338], ["Pu", "2a", 0, 0, 0], ["Cl", "4f", 0.302, 0.302, 0], ["Cl", "8j", 0.3023, 0.3023, 0.3302]], "relaxed_in": "r²SCAN+U (U = 1 eV on Pu)", "starting_structure": "a calculated one from the Alexandria database"}, "values": {"filled_shells": {"Pu 6d": {"electrons_per_atom": 2.2, "centre_eV": null, "lower_mark_eV": null, "upper_mark_eV": -1.4}, "Pu 5f": {"electrons_per_atom": 4.8, "centre_eV": -1.65, "lower_mark_eV": -2.4, "upper_mark_eV": -0.4}, "Cl 3p": {"electrons_per_atom": 5.4, "centre_eV": -1.48, "lower_mark_eV": -2.8, "upper_mark_eV": -0.5}}, "shares_within_0.3_eV_of_the_valence_band_top_percent": {"Cl 3p": 80, "Pu 5f": 19, "the rest": 1}, "shares_within_0.3_eV_of_the_conduction_band_bottom_percent": {"Pu 5f": 87, "Cl 3p": 11, "the rest": 2}, "shares_of_the_highest_filled_state_percent": {"Cl 3p": 65, "Pu 5f": 34, "the rest": 1}, "shares_of_the_lowest_empty_state_percent": {"Pu 5f": 95, "Cl 3p": 4, "the rest": 1}, "other_spins_edge_below_the_valence_band_top_eV": 0.04, "other_spins_edge_above_the_conduction_band_bottom_eV": 1.05, "top_and_bottom_have_opposite_spins": false}, "ground_state": {"method": "r²SCAN+U", "program": "dft", "energy_above_hull_meV_per_atom": 0, "magnetic_order": "ferromagnetic", "kind_of_order_is_decided_in_this_method": false}, "notes_on_the_results": {"notes": ["Part of Pu 6d lies far down, among the s bands, which pull its lower mark down to −13.8 eV, and can pull its centre too, which comes out at −4.88 eV, so neither is given as a value.", "The remaining notes are on the crystal's structure and ground state.", "The ground state's moments on plutonium are the spins alone, without the orbital moments that spin–orbit coupling brings. The real moments on plutonium, and their order, may be quite different, or they may vanish.", "The magnetic order is undecided, since the lowest states are too close to rank with confidence.", "An order of the f orbitals strains the crystal by up to 0.8% and shifts atoms by up to 0.05 Å, which is averaged out in the structure that is given.", "The electrons with a U may settle in several states, and this is the lowest that a search found in this cell."]}, "run_times": {"this_property": ["r²SCAN+U single point with density of states (18 atoms, 48 k-points, 405-point k-mesh for the density of states, spin-polarised): 1.8 min on 16 vCPUs (Intel Xeon)."]}}